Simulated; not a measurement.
{"material": "amorphous SiO₂/largely crystalline HfO₂ with an oxide layer of 50% Cs and 50% Tl", "family": "dipole layers between amorphous silica and largely crystalline hafnia", "design": {"dopant": "Tl", "codopant": "Cs", "share": 50}, "added_cations_1e14_per_cm2": {"Cs": 3.63, "Tl": 3.63}, "method": "Learned potentials made this structure. NEP89 quenched the two films, and PET-MAD relaxed them, and then, with every mass set to 25 u, melted the middle of the stack at 5000 K, held it at 3200 K for 4.5 ps, cooled it to 1400 K in 9 ps and then to 100 K, and relaxed it. r²SCAN at 500 eV (PAW, Γ point, dipole correction) then relaxed it for up to 12 steps, towards 0.12 eV/Å. Atoms tagged 0 stayed where the potentials put them, and those tagged 2 moved as one body. The undoped stacks' and crystalline oxides' values were calculated beforehand in the DFT code, with the same PAW files. A threshold shift is the vacuum step of a blank, which is the same stack with a layer of HfO₂, less this stack's.", "check_against_measurements": "This method missed its check: for six elements, differences between mean shifts were 0.32 V off, where 0.25 was allowed and predicting no change gives 0.44. That supports a large change's direction, and not its size. The other quantities are unchecked. No measured shift was compared for Cs. No measured shift was compared for Tl.", "limits": "There is no silicon channel, gate metal or fixed charge, and the layer was put at the interface by hand. The potentials have no explicit long-range electrostatics. PET-MAD's energies favour large dipoles more than r²SCAN's do, so it probably exaggerates differences between layers. The slab's free faces can set its gap. The melt's height is fixed by an assumed volume for each oxide, which the added thickness mostly repeats.", "note": "This is one small glass. Its step scatters from glass to glass by 0.6 to 1.2 V, depending on the layer, so only the mean of many is a prediction. A state's shares are as the DFT code divides it among the atoms, and another division would give other shares.", "zero_of_the_shifts": "The blank only adds HfO₂ to HfO₂, which should shift nothing, yet its vacuum step lies 0.26 ± 0.05 V from that of the stack with no layer, for an unknown cause. So the zero of these shifts is unsure by about that much, and those from the blank were mostly more negative than the measured ones.", "threshold_shift_of_all_cells_V": {"mean": -1.722, "standard_error": 0.103, "cells": 122, "mean_from_the_stack_with_no_layer": -1.457}, "r2SCAN": {"vacuum_step_hafnia_less_silica_eV": 3.231, "slab_gap_eV": 0.418, "highest_filled_state_shares": {"O": 0.63, "Si": 0.0, "Hf": 0.04, "Cs": 0.02, "Tl": 0.3}, "lowest_empty_state_shares": {"O": 0.66, "Si": 0.33, "Hf": 0.0, "Cs": 0.01, "Tl": 0.0}, "threshold_shift_V": -4.526, "largest_force_left_eV_per_angstrom": 0.274, "dopants": {"Cs": {"effective_coordination_number": 3.91, "oxygen_bond_angstrom": 2.961, "share_of_its_oxygens_on_Si": 0.73, "share_of_its_oxygens_on_Hf": 0.55}, "Tl": {"effective_coordination_number": 3.26, "oxygen_bond_angstrom": 2.492, "share_of_its_oxygens_on_Si": 0.08, "share_of_its_oxygens_on_Hf": 0.92}}, "Si_O_Si_bridges": 44, "oxygens_on_one_Si": 7, "O_O_bonds": 0}, "structure_from_the_learned_potentials": {"cell_angstrom": [10.5, 10.5, 30.0], "elements": "O O Si O O O O Si O O O Si O O O Si O Si Si O O O O O O O Si O Si Si O O O Si O O Si O Si O Si O O O O Si O O Si O Si O O O O Si O O Si O O Si Si O O Si Si O Si Si O O O O Hf O O O O O O O O O Hf Hf O Hf Hf O O Hf O Hf O O O Hf O Hf Hf O O O O O O Hf Hf O O O Hf Hf O O Hf O Hf O O Hf O O O Hf O O O O Hf Hf O Hf O O O Hf O O O O Hf Hf Cs O O Tl Cs Cs Tl Cs O Tl O Tl", "tags": "100010011000011001001011001001101010111110011001111100111000010011110011221211122212221211122112112121212221221112121211222212211112221121112121111111111111", "positions_angstrom": [[6.423, 9.063, 10.098], [10.329, 9.98, 5.634], [3.38, 1.358, 6.337], [6.757, 5.049, 8.53], [0.648, 10.029, 10.256], [6.169, 8.656, 5.833], [4.841, 9.188, 8.016], [4.06, 7.071, 10.863], [7.685, 6.197, 12.642], [3.032, 5.545, 5.408], [8.821, 7.913, 5.71], [7.364, 7.682, 6.377], [7.902, 3.769, 6.562], [8.319, 7.136, 10.338], [4.009, 3.046, 12.392], [0.332, 0.782, 6.452], [10.494, 8.426, 7.742], [4.069, 2.103, 9.335], [10.331, 9.633, 8.831], [9.469, 2.91, 8.558], [4.762, 6.178, 9.716], [4.723, 3.605, 9.158], [6.085, 4.344, 11.151], [1.774, 1.364, 12.208], [10.488, 4.592, 6.853], [1.016, 7.548, 5.443], [9.88, 3.445, 9.994], [3.54, 8.05, 6.071], [9.413, 3.357, 6.997], [6.065, 6.313, 13.28], [10.316, 2.175, 10.822], [0.295, 0.471, 8.055], [2.744, 2.45, 10.175], [10.304, 8.426, 6.112], [3.922, 8.641, 10.425], [1.853, 0.997, 6.016], [0.384, 0.694, 11.452], [10.415, 6.18, 11.678], [8.248, 9.678, 17.138], [9.625, 8.825, 17.072], [2.569, 2.716, 11.754], [9.912, 2.078, 6.13], [6.963, 6.157, 6.073], [5.953, 7.198, 14.612], [0.77, 4.715, 9.516], [3.625, 4.202, 6.175], [1.872, 6.428, 7.574], [8.879, 4.474, 10.746], [7.739, 8.371, 9.446], [4.832, 0.719, 9.908], [5.636, 4.799, 9.681], [2.503, 6.474, 11.03], [3.558, 1.579, 7.944], [3.666, 2.724, 5.485], [4.99, 6.973, 12.189], [4.966, 9.601, 9.574], [8.031, 0.346, 16.093], [4.324, 0.111, 5.87], [2.386, 6.914, 6.09], [5.187, 4.408, 6.542], [7.48, 7.823, 7.976], [8.752, 6.001, 11.402], [4.714, 9.126, 6.414], [2.556, 3.998, 7.398], [7.831, 1.99, 18.757], [1.264, 5.446, 11.1], [5.618, 3.509, 12.552], [1.622, 4.093, 11.912], [6.7, 4.818, 6.919], [1.29, 4.928, 7.81], [9.988, 0.127, 12.59], [8.806, 9.57, 9.357], [6.498, 5.655, 24.527], [1.248, 8.409, 22.767], [3.088, 3.227, 19.377], [1.24, 5.682, 22.575], [4.778, 9.764, 18.889], [4.731, 4.522, 18.972], [1.204, 7.262, 18.751], [4.752, 8.411, 22.755], [4.75, 0.436, 22.57], [6.498, 0.405, 24.523], [9.981, 9.762, 20.848], [2.996, 5.657, 24.521], [10.001, 9.529, 23.064], [8.246, 1.692, 24.16], [1.7, 4.649, 18.776], [8.247, 6.941, 24.157], [4.747, 0.634, 20.443], [3.024, 1.805, 20.849], [6.497, 7.016, 20.767], [4.748, 1.694, 24.154], [4.747, 3.16, 22.764], [5.078, 8.412, 16.166], [6.475, 4.522, 20.989], [9.998, 8.094, 24.592], [2.997, 4.518, 20.978], [8.257, 0.821, 20.391], [6.496, 8.097, 24.579], [4.768, 5.919, 20.434], [4.748, 6.946, 24.148], [1.306, 9.77, 18.901], [6.496, 2.846, 24.588], [6.466, 1.819, 20.855], [1.244, 3.157, 22.764], [9.995, 5.652, 24.527], [8.254, 8.406, 22.767], [10.072, 8.481, 19.225], [9.993, 4.276, 23.057], [9.994, 2.844, 24.585], [4.899, 7.275, 18.797], [7.848, 4.706, 18.849], [8.31, 5.849, 20.442], [2.994, 4.277, 23.057], [10.014, 4.592, 20.874], [3.001, 8.096, 24.578], [3.069, 8.467, 19.095], [10.001, 0.404, 24.536], [1.273, 0.71, 20.401], [10.081, 7.051, 20.664], [2.995, 2.846, 24.584], [3.001, 9.529, 23.053], [8.253, 0.43, 22.579], [4.749, 5.681, 22.571], [4.758, 2.032, 18.902], [1.246, 1.693, 24.156], [3.002, 0.405, 24.521], [6.57, 2.357, 12.96], [10.038, 1.749, 20.353], [6.522, 9.784, 20.879], [6.438, 3.272, 19.384], [6.498, 4.278, 23.058], [8.244, 3.153, 22.764], [1.245, 6.943, 24.156], [8.215, 9.936, 18.806], [8.281, 7.39, 19.017], [8.245, 5.68, 22.575], [1.225, 5.811, 20.401], [5.613, 4.793, 13.597], [3.037, 9.742, 20.839], [1.243, 0.434, 22.575], [1.734, 1.869, 18.686], [6.504, 9.529, 23.053], [6.507, 8.445, 19.342], [9.205, 2.328, 14.42], [3.012, 7.022, 20.533], [6.854, 8.691, 17.118], [1.79, 6.006, 16.791], [7.069, 10.037, 13.075], [1.935, 9.044, 13.889], [5.821, 1.55, 16.217], [8.429, 6.111, 16.402], [4.858, 9.976, 15.2], [9.916, 3.183, 18.284], [3.258, 8.217, 16.921], [1.428, 0.492, 16.847]]}, "structure_after_r2SCAN": {"cell_angstrom": [10.5, 10.5, 30.0], "elements": "O O Si O O O O Si O O O Si O O O Si O Si Si O O O O O O O Si O Si Si O O O Si O O Si O Si O Si O O O O Si O O Si O Si O O O O Si O O Si O O Si Si O O Si Si O Si Si O O O O Hf O O O O O O O O O Hf Hf O Hf Hf O O Hf O Hf O O O Hf O Hf Hf O O O O O O Hf Hf O O O Hf Hf O O Hf O Hf O O Hf O O O Hf O O O O Hf Hf O Hf O O O Hf O O O O Hf Hf Cs O O Tl Cs Cs Tl Cs O Tl O Tl", "tags": "100010011000011001001011001001101010111110011001111100111000010011110011221211122212221211122112112121212221221112121211222212211112221121112121111111111111", "positions_angstrom": [[6.437, 9.026, 10.081], [10.329, 9.98, 5.634], [3.38, 1.358, 6.337], [6.757, 5.049, 8.53], [0.728, 9.977, 10.19], [6.169, 8.656, 5.833], [4.841, 9.188, 8.016], [4.096, 7.063, 10.863], [7.766, 6.158, 12.568], [3.032, 5.545, 5.408], [8.821, 7.913, 5.71], [7.364, 7.682, 6.377], [7.902, 3.769, 6.562], [8.404, 7.11, 10.27], [4.068, 3.05, 12.351], [0.332, 0.782, 6.452], [10.494, 8.426, 7.742], [4.092, 2.093, 9.342], [10.331, 9.633, 8.831], [9.469, 2.91, 8.558], [4.742, 6.191, 9.649], [4.723, 3.605, 9.158], [6.111, 4.392, 11.115], [1.812, 1.337, 12.187], [10.488, 4.592, 6.853], [1.016, 7.548, 5.443], [9.919, 3.389, 10.002], [3.54, 8.05, 6.071], [9.413, 3.357, 6.997], [6.16, 6.316, 13.254], [10.37, 2.099, 10.766], [0.295, 0.471, 8.055], [2.764, 2.421, 10.168], [10.304, 8.426, 6.112], [3.933, 8.628, 10.411], [1.853, 0.997, 6.016], [0.471, 0.627, 11.418], [10.466, 6.151, 11.636], [8.993, 9.104, 16.744], [10.323, 8.163, 16.637], [2.624, 2.682, 11.76], [9.912, 2.078, 6.13], [6.963, 6.157, 6.073], [6.188, 7.259, 14.499], [0.82, 4.692, 9.486], [3.625, 4.202, 6.175], [1.872, 6.428, 7.574], [8.936, 4.444, 10.706], [7.765, 8.356, 9.453], [4.866, 0.705, 9.872], [5.621, 4.819, 9.673], [2.552, 6.44, 11.022], [3.558, 1.579, 7.944], [3.666, 2.724, 5.485], [5.073, 6.927, 12.125], [4.981, 9.582, 9.588], [8.859, -0.262, 15.642], [4.324, 0.111, 5.87], [2.386, 6.914, 6.09], [5.187, 4.408, 6.542], [7.48, 7.823, 7.976], [8.812, 5.972, 11.358], [4.714, 9.126, 6.414], [2.556, 3.998, 7.398], [8.597, 1.427, 18.354], [1.323, 5.417, 11.102], [5.694, 3.52, 12.52], [1.65, 4.051, 11.883], [6.7, 4.818, 6.919], [1.29, 4.928, 7.81], [10.032, -0.006, 12.469], [8.808, 9.578, 9.339], [7.28, 5.104, 24.115], [2.03, 7.858, 22.354], [3.881, 2.714, 18.957], [2.022, 5.13, 22.163], [5.521, 9.258, 18.293], [5.538, 3.995, 18.559], [1.95, 6.717, 18.396], [5.534, 7.86, 22.343], [5.533, -0.115, 22.158], [7.281, -0.146, 24.11], [10.719, 9.24, 20.449], [3.778, 5.105, 24.109], [10.783, 8.978, 22.652], [9.029, 1.141, 23.747], [2.533, 4.149, 18.342], [9.029, 6.39, 23.745], [5.524, 0.103, 20.032], [3.827, 1.27, 20.423], [7.254, 6.464, 20.372], [5.53, 1.143, 23.741], [5.529, 2.608, 22.352], [5.57, 8.479, 16.268], [7.258, 3.988, 20.586], [10.78, 7.543, 24.179], [3.782, 3.967, 20.558], [9.05, 0.276, 19.996], [7.278, 7.545, 24.166], [5.518, 5.381, 20.051], [5.53, 6.395, 23.736], [2.019, 9.245, 18.542], [7.278, 2.295, 24.176], [7.227, 1.277, 20.456], [2.026, 2.606, 22.352], [10.777, 5.101, 24.115], [9.036, 7.855, 22.354], [10.805, 7.943, 18.846], [10.775, 3.725, 22.645], [10.777, 2.293, 24.172], [5.598, 6.792, 18.447], [8.624, 4.153, 18.459], [9.083, 5.299, 20.056], [3.777, 3.726, 22.645], [10.794, 4.037, 20.424], [3.784, 7.544, 24.166], [3.716, 7.906, 18.784], [10.784, -0.148, 24.124], [2.035, 0.199, 20.008], [10.836, 6.521, 20.278], [3.778, 2.294, 24.172], [3.783, 8.977, 22.641], [9.036, -0.121, 22.167], [5.531, 5.13, 22.159], [5.543, 1.482, 18.456], [2.028, 1.141, 23.744], [3.785, -0.147, 24.108], [6.683, 2.358, 12.773], [10.82, 1.231, 19.936], [7.26, 9.247, 20.424], [7.228, 2.736, 19.007], [7.28, 3.726, 22.646], [9.027, 2.601, 22.352], [2.027, 6.392, 23.743], [9.054, 9.391, 18.398], [9.024, 6.828, 18.626], [9.028, 5.129, 22.163], [1.977, 5.253, 20.017], [5.697, 4.792, 13.561], [3.863, 9.21, 20.405], [2.026, -0.117, 22.163], [2.535, 1.342, 18.272], [7.287, 8.978, 22.641], [7.285, 7.872, 18.962], [9.689, 2.094, 14.41], [3.746, 6.463, 20.193], [7.58, 8.194, 16.772], [2.364, 5.55, 16.394], [7.159, 10.02, 13.079], [0.894, 8.395, 14.085], [6.613, 1.473, 16.109], [8.507, 5.513, 16.09], [5.35, 10.121, 15.376], [10.724, 2.677, 17.915], [3.767, 7.853, 16.642], [2.48, 0.0, 16.422]]}, "run_times": ["melt and quench of 2 cells with the learned potential PET-MAD, 64 runs (156 atoms): 1,880 to 4,487 s each on 4 vCPUs (AMD EPYC, Intel Xeon).", "r²SCAN relaxation, 124 runs (156 atoms): 123 to 1,184 s each on 16 vCPUs (AMD EPYC, Intel Xeon).", "HSE06 single point, 4 runs (156 atoms): 455 to 1,571 s each on 16 vCPUs (AMD EPYC, Intel Xeon)."]}